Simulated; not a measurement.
{"formula": "Li2BaSe2", "space_group": "I4/mmm", "property": "band gap", "method": {"name": "HSE06, without phonons or spin–orbit coupling, but for the values that name the coupling", "program": "dft", "known_error": "In our tests on 150 semiconductors to which it gave 1 to 4 eV, HSE06 missed the measured gap by 0.3 eV on average, and was up to about 1 eV too narrow in ionic ones."}, "notes": ["In our tests on 16 gaps under 4 eV, HSE06 with the coupling was 0.2 eV narrower than measured on average, and it can be 1 eV narrower in an ionic crystal."], "values": {"band_gap_eV": 2.59, "gap_type": "direct", "valence_top_at": "Γ", "conduction_bottom_at": "Γ", "least_direct_gap_eV": 2.59, "band_gap_with_spin_orbit_eV": 2.53}, "structure": {"cell": {"a": 4.133, "c": 13.531}, "sites": [["Li", "4d", 0, 0.5, 0.25], ["Ba", "2a", 0, 0, 0], ["Se", "4e", 0, 0, 0.3622]], "relaxed_in": "r²SCAN", "starting_structure": "a calculated one from the Alexandria database"}, "ground_state": {"method": "r²SCAN", "program": "dft", "energy_above_hull_meV_per_atom": 31, "band_gap_eV": 2.12, "magnetic_order": "none"}, "notes_on_the_results": {"notes": ["The gap with spin–orbit coupling is HSE06's, less the 0.06 eV that the coupling takes from the gap in r²SCAN on this structure."]}, "run_times": {"this_property": ["HSE06 single point with band energies (5 atoms, 72 k-points, bands at 1 k-point): 7 s on 16 vCPUs (AMD EPYC).", "r²SCAN+SOC single point with band energies (5 atoms, 72 k-points, with a search for the band edges over many further k-points): 6 s on 16 vCPUs (Intel Xeon).", "Together these used 3.5 vCPU-minutes.", "Of these, the runs added for a study of the band edges with spin–orbit coupling (methods run: r²SCAN+SOC) used 96 vCPU-seconds.", "A calculation may also rest on runs that weren't added for it."]}}